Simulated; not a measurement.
{"formula": "LaPt2Cu", "space_group": "R-3m", "property": "orbital make-up of the electronic states", "method": {"name": "r²SCAN, with Löwdin's projections of the states", "program": "our DFT code", "known_error": "In our tests on 61 crystals, our DFT code and VASP agreed within 0.05 eV on a centre and 1 point on a share nine times in ten, but another choice of orbitals often changes a share by 10 to 60% of itself, and typically moves a centre by 0.1 eV, or by 0.3 for an early metal's d and 0.7 for a metal's p."}, "notes": ["Our DFT code projects the states on free atoms' orbitals, made orthogonal by Löwdin's method, and our own script averages over energy, so counts and shares are approximate.", "A shell's centre is the mean energy of the middle 80% of its filled states, over all its element's atoms, and its marks are the means around their 10% and 90% points. Its count includes its share of the bonds, so a formally empty shell has one too.", "Energies are from the Fermi level, and states are counted down to −12 eV, or −17 for La 5d. A shell may have gaps between its marks, so its centre is a mean and needn't be a level. Weight in a distant band can pull a mark far out, and the centre too.", "Densities of states are of both spins, and are converged to about 5%, except beside narrow peaks and in dips. Those at the Fermi level are averaged over about 0.1 eV, so beside a steep edge they take in its tail.", "The rest of the states lies in shells that aren't named, such as most elements' outer s, or in no orbital, as between the atoms. Most metals' empty p shells aren't projected on, so their neighbours' counts and shares take in part of that weight.", "The d shell of La is wide enough to take in part of the neighbours' states, so its weight in the filled states and at the Fermi level can be too high.", "The f shell of La is empty in the free atom, so its count is mixed in from other states, and its weight in the filled states and at the Fermi level depends much on the projection.", "These states are calculated without spin–orbit coupling, which would split Pt 5d."], "values": {"filled_shells": {"La 5d": {"electrons_per_atom": 2.2, "centre_eV": -3.23, "lower_mark_eV": -5.9, "upper_mark_eV": -0.4}, "La 4f": {"electrons_per_atom": 0.2, "centre_eV": -2.53, "lower_mark_eV": -4.8, "upper_mark_eV": -0.4}, "Pt 5d": {"electrons_per_atom": 9.0, "centre_eV": -3.49, "lower_mark_eV": -5.4, "upper_mark_eV": -1.5}, "Cu 3d": {"electrons_per_atom": 9.7, "centre_eV": -2.86, "lower_mark_eV": -4.4, "upper_mark_eV": -1.7}}, "states_at_the_fermi_level_per_eV_per_atom": 0.42, "mean_states_per_eV_per_atom_in_ranges_from_the_fermi_level": {"−1.5 to 0 eV": 0.57, "−0.3 to 0 eV": 0.56, "0 to 0.3 eV": 0.38, "0 to 1.5 eV": 0.6}, "shares_at_the_fermi_level_percent": {"La 5d": 33, "Pt 5d": 23, "Cu 3d": 7, "La 4f": 4, "the rest": 34}, "states_at_the_fermi_level_per_eV_per_atom_of_its_element": {"La 5d": 0.55, "La 4f": 0.068, "Pt 5d": 0.19, "Cu 3d": 0.12}}, "structure": {"cell": {"a": 5.511, "c": 25.142}, "sites": [["La", "3a", 0, 0, 0], ["La", "6c", 0, 0, 0.1396], ["Pt", "18h", 0.1665, 0.8335, 0.2513], ["Cu", "3b", 0, 0, 0.5], ["Cu", "6c", 0, 0, 0.3329]], "relaxed_in": "r²SCAN", "starting_structure": "a calculated one from the Alexandria database"}, "ground_state": {"method": "r²SCAN", "program": "our DFT code", "energy_above_hull_meV_per_atom": 26, "magnetic_order": "none"}, "notes_on_the_results": {"notes": ["Within 1.5 eV of the Fermi level the density of states, per eV and atom and averaged over about 0.1 eV, is highest (1.10) at the upper end of that range. Within 1.5 eV of the Fermi level it is lowest (0.39) at +0.20 eV."]}, "run_times": {"this_property": ["Our DFT code, r²SCAN single point with density of states (12 atoms, 8×8×8 k-mesh, 14×14×14 k-mesh for the density of states): 45 s on 16 vCPUs (AMD EPYC)."]}}